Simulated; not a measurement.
{"formula": "InGe6Te8", "space_group": "R-3", "property": "one free layer's structure and bands, and the energy to peel it off the crystal", "method": {"name": "r²SCAN+rVV10", "program": "dft", "known_error": "In our tests its exfoliation energies lay within the wide scatter of measurements for three crystals and 35% under the one measurement for a fourth, and of gapless layers only graphene has been compared, whose work function it put 0.3 eV too low."}, "notes": ["The layer's values leave out spin–orbit coupling.", "The layer was relaxed with about 14 Å of vacuum between its images, keeping its symmetry, and wasn't tested for distortions or unstable vibrations. Its cell is converged to about 0.3% by its stress, with any steps made between relaxations in fixed cells.", "The space group and the ground state are the bulk crystal's, as are the sizes of the errors in the later notes, though their warnings about the method hold for the layer too."], "caution": "Some of these results are doubtful; see the notes after them.", "structure": {"free_layer": {"layer_group_in_its_standard_setting": "p-3", "cell": {"a": 9.631, "b": 9.631, "gamma": 120.0}, "columns": ["element", "x", "y", "height_Å"], "atoms": [["In", 0.0, 0.0, 0.0], ["Ge", 0.0859, 0.4305, -0.276], ["Ge", 0.3446, 0.9141, -0.276], ["Ge", 0.5695, 0.6554, -0.276], ["Ge", 0.4305, 0.3446, 0.276], ["Ge", 0.6554, 0.0859, 0.276], ["Ge", 0.9141, 0.5695, 0.276], ["Te", 0.0555, 0.7791, -1.703], ["Te", 0.2209, 0.2764, -1.703], ["Te", 0.7236, 0.9445, -1.703], ["Te", 0.6667, 0.3333, -1.13], ["Te", 0.3333, 0.6667, 1.13], ["Te", 0.2764, 0.0555, 1.703], ["Te", 0.7791, 0.7236, 1.703], ["Te", 0.9445, 0.2209, 1.703]], "relaxed_in": "r²SCAN+rVV10"}, "bulk_crystal": {"cell": {"a": 9.745, "c": 16.665}, "sites": [["In", "3a", 0, 0, 0], ["Ge", "18f", 0.011, 0.2466, 0.355], ["Te", "6c", 0, 0, 0.2716], ["Te", "18f", 0.0491, 0.7741, 0.0998]], "relaxed_in": "r²SCAN+rVV10", "starting_structure": "a calculated one from the Alexandria database"}}, "values": {"exfoliation_energy_meV_per_Å2": 21.0, "exfoliation_energy_meV_per_atom": 115, "layer_band_gap_eV": 0.0, "layer_states_at_fermi_level_per_eV_per_atom": 0.83, "layer_work_function_eV": 5.16, "layer_magnetic_order": "none", "layer_thickness_between_outermost_nuclei_Å": 3.41, "layer_strain_when_freed_percent": -1.2, "layer_spacing_in_the_crystal_Å": 5.56, "shortest_contact_between_layers_Å": 3.74}, "ground_state": {"method": "r²SCAN+rVV10", "program": "dft", "energy_above_hull_meV_per_atom": 107, "magnetic_order": "none"}, "notes_on_the_results": {"notes": ["The shortest contact between the crystal's layers is Ge–Te, which may be partly a chemical bond, unlike those in the van der Waals crystals of our tests.", "The remaining notes are on the crystal's structure and ground state.", "The ground state's Fermi level lies about 0.2 eV below a gap of about 0.5 eV, with 1 hole between them for every 15 atoms."]}, "run_times": {"this_property": ["r²SCAN+rVV10 single point, 7 runs (15 atoms): from 24 s (36 k-points, cell with vacuum) to 2.7 min (432 k-points) on 4 vCPUs, summing to 13 min.", "r²SCAN+rVV10 single point, 2 runs (15 atoms, 432 k-points): 4 s each on one H100 GPU.", "r²SCAN+rVV10 single point, 3 runs (15 atoms): from 11 s (36 k-points, cell with vacuum) to 85 s (432 k-points) on 16 vCPUs, summing to 2.3 min.", "r²SCAN+rVV10 relaxation in a fixed cell (15 atoms, 36 k-points, cell with vacuum, 7 steps): 4 s on one H100 GPU.", "r²SCAN+rVV10 relaxation in a fixed cell, 2 runs (15 atoms, 36 k-points, cell with vacuum, 5 steps): 30 to 69 s each on 4 vCPUs.", "r²SCAN+rVV10 single point with band energies (15 atoms, 36 k-points, bands at 50 k-points, cell with vacuum): 28 s on 16 vCPUs (AMD EPYC).", "Together these used 1.7 vCPU-hours and 12 s of an H100."]}}